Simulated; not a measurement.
{"formula": "PdCu2Zn", "space_group": "P4/mmm", "property": "orbital make-up of the electronic states", "method": {"name": "r²SCAN, with Löwdin's projections of the states", "program": "our DFT code", "known_error": "In our tests on 61 crystals, our DFT code and VASP agreed within 0.05 eV on a centre and 1 point on a share nine times in ten, but another choice of orbitals often changes a share by 10 to 60% of itself, and typically moves a centre by 0.1 eV, or by 0.3 for an early metal's d and 0.7 for a metal's p."}, "notes": ["Our DFT code projects the states on free atoms' orbitals, made orthogonal by Löwdin's method, and our own script averages over energy, so counts and shares are approximate.", "A shell's centre is the mean energy of the middle 80% of its filled states, over all its element's atoms, and its marks are the means around their 10% and 90% points. Its count includes its share of the bonds, so a formally empty shell has one too.", "In our tests against measurement (in arXiv:1505.05245 and arXiv:2007.11150), r²SCAN put the d states of Zn and Cd 1.6 to 3.2 eV too high.", "Energies are from the Fermi level, and states are counted down to −12 eV, or −17 for Zn 3d. A shell may have gaps between its marks, so its centre is a mean and needn't be a level. Weight in a distant band can pull a mark far out, and the centre too.", "Densities of states are of both spins, and are converged to about 5%, except beside narrow peaks and in dips. Those at the Fermi level are averaged over about 0.1 eV, so beside a steep edge they take in its tail."], "caution": "Some of these results are doubtful; see the notes after them.", "values": {"filled_shells": {"Pd 4d": {"electrons_per_atom": 9.5, "centre_eV": -3.47, "lower_mark_eV": -5.5, "upper_mark_eV": -1.7}, "Cu 3d": {"electrons_per_atom": 9.8, "centre_eV": -2.93, "lower_mark_eV": -4.4, "upper_mark_eV": -1.8}, "Zn 3d": {"electrons_per_atom": 10.0, "centre_eV": -7.57, "lower_mark_eV": -7.8, "upper_mark_eV": -6.8}}, "states_at_the_fermi_level_per_eV_per_atom": 0.2, "mean_states_per_eV_per_atom_in_ranges_from_the_fermi_level": {"−1.5 to 0 eV": 0.37, "−0.3 to 0 eV": 0.19, "0 to 0.3 eV": 0.21, "0 to 1.5 eV": 0.28}, "shares_at_the_fermi_level_percent": {"Pd 4d": 16, "Cu 3d": 12, "Zn 3d": 1, "the rest": 72}, "states_at_the_fermi_level_per_eV_per_atom_of_its_element": {"Pd 4d": 0.12, "Cu 3d": 0.048, "Zn 3d": 0.007}}, "structure": {"cell": {"a": 3.665, "c": 3.802}, "sites": [["Pd", "1a", 0, 0, 0], ["Cu", "2e", 0, 0.5, 0.5], ["Zn", "1c", 0.5, 0.5, 0]], "relaxed_in": "r²SCAN", "starting_structure": "a calculated one from the Alexandria database"}, "ground_state": {"method": "r²SCAN", "program": "our DFT code", "energy_above_hull_meV_per_atom": 24, "magnetic_order": "none"}, "notes_on_the_results": {"notes": ["Within 1.5 eV of the Fermi level the density of states, per eV and atom and averaged over about 0.1 eV, is highest (1.18) at the lower end of that range. Within 1.5 eV of the Fermi level it is lowest (0.19) at −0.25 eV.", "The rest of the states lies in shells that aren't named, such as most elements' outer s, or in no orbital, as between the atoms. At the Fermi level it is so large that the named shells are a poor description. Most metals' empty p shells aren't projected on, so their neighbours' counts and shares take in part of that weight."]}, "run_times": {"this_property": ["Our DFT code, r²SCAN single point with density of states (4 atoms, 900 k-points, 5,508-point k-mesh for the density of states): 23 s on 4 vCPUs (AMD EPYC)."]}}